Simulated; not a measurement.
{"formula": "SnF3", "space_group": "Fm-3m", "property": "infrared spectrum", "method": {"name": "r²SCAN, from the harmonic vibrations at Γ and the Born charges", "program": "dft", "known_error": "In our tests of r²SCAN on 200 measured infrared and Raman lines of 41 crystals, half of the frequencies were within 1.6% and nine in ten within 7%, soft ones worst, but no intensity was compared with a measurement."}, "notes": ["By symmetry, the optical modes are A1g + Eg + T2g, seen in Raman spectra alone; 3T1u, seen in infrared spectra alone; and T1g + T2u, seen in neither.", "Only a few kinds of bond are examined in naming a mode's motion, so it may also stretch others.", "The lines are at their harmonic, transverse frequencies, and a negative one is imaginary. Stability away from Γ wasn't calculated. Intensities are areas, averaged over directions and for a mole of the formula as it's written. A relative one has the largest as 100, and is null where symmetry forbids the line. Only the main shares of the kinetic energy are given.", "The values leave out spin–orbit coupling.", "The remaining notes are on the crystal's structure and ground state.", "A real form can lie above another if it is made at high pressure or temperature. DFT can also misrank two forms, as r²SCAN puts rutile above anatase, and hcp Co above bcc.", "The gap of a halide in r²SCAN is typically 25 to 35% too narrow, by our tests."], "caution": "Some of these results are doubtful; see the notes after them.", "structure": {"cell": {"a": 8.703}, "sites": [["Sn", "4a", 0, 0, 0], ["Sn", "4b", 0.5, 0.5, 0.5], ["F", "24e", 0.2273, 0, 0]], "relaxed_in": "r²SCAN", "starting_structure": "a calculated one from the Materials Project"}, "values": {"infrared_active_lines": 3, "strongest_line_cm-1": 485, "its_intensity_km_per_mol": 1138, "total_intensity_km_per_mol": 1474, "highest_polar_longitudinal_frequency_cm-1": 583, "lines": [{"frequency_cm-1": -28, "symmetry": "T1g", "relative_intensity": null, "raman_active": false, "kinetic_energy": "F 100%"}, {"frequency_cm-1": 109, "symmetry": "T1u", "relative_intensity": 28, "raman_active": false, "kinetic_energy": "Sn 64%, F 36%"}, {"frequency_cm-1": 127, "symmetry": "T2u", "relative_intensity": null, "raman_active": false, "kinetic_energy": "F 100%"}, {"frequency_cm-1": 215, "symmetry": "T2g", "relative_intensity": null, "raman_active": true, "kinetic_energy": "F 100%"}, {"frequency_cm-1": 221, "symmetry": "T1u", "relative_intensity": 2, "raman_active": false, "kinetic_energy": "F 55%, Sn 45%"}, {"frequency_cm-1": 446, "symmetry": "Eg", "relative_intensity": null, "raman_active": true, "kinetic_energy": "F 100%", "motion": "stretches Sn–F"}, {"frequency_cm-1": 485, "symmetry": "T1u", "relative_intensity": 100, "raman_active": false, "kinetic_energy": "F 77%, Sn 23%", "motion": "stretches Sn–F"}, {"frequency_cm-1": 566, "symmetry": "A1g", "relative_intensity": null, "raman_active": true, "kinetic_energy": "F 100%", "motion": "stretches Sn–F"}]}, "ground_state": {"method": "r²SCAN", "program": "dft", "energy_above_hull_meV_per_atom": 36, "magnetic_order": "none"}, "notes_on_the_results": {"notes": ["The Born charges, as means over directions and each element's atoms, are 3.76 for Sn and −1.25 for F. A line's dipole needn't follow from the mean Born charges, since their principal values run from −2.56 to −0.60 for F. A flat surface's strongest phonon polariton, at which the permittivity is −1, lies at 555 cm⁻¹.", "The lowest vibration at Γ, at 28i cm⁻¹, is too near zero to tell whether the crystal would distort.", "The remaining notes are on the crystal's structure and ground state.", "The crystal lies 36 meV per atom above another structure of this formula, one built by analogy with a form of SnGeF₆, in space group C2/c."]}, "run_times": {"this_property": ["r²SCAN DFPT Γ-point phonons, permittivity and Born charges with their ground state (8 atoms, 4×4×4 k-mesh, further k-points of its own for the field's response): 21 s on 4 vCPUs (AMD EPYC)."]}}